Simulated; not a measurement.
{"formula": "AcAlIO6", "space_group": "P312", "property": "optical response and colour of a metal", "method": {"name": "r²SCAN", "program": "dft", "known_error": "In our tests on 21 metals, its reflectance near 633 nm missed the measured one by 4 percentage points in the median, but by 19 to 28 in copper, TiN and AuAl₂, and in an earlier test by 38 in VN."}, "notes": ["The spectrum is that of independent particles, without local fields or spin–orbit coupling. The free electrons' damping isn't calculated, but taken as 0.1 eV. The transitions between bands are smeared by 0.1 eV, and their lifetimes, which would smooth peaks and dips, are left out.", "A reflectance is a flat surface's at normal incidence, and the colour is that of its mirror reflection in daylight. They and ε are means over polarisations. The film is free-standing and has that mean ε, and the sunlight is AM1.5G. The sphere is far smaller than the wavelength, and a value for a range is a mean over photon energy.", "These are the figures of the magnetic order that is given, and can change much with that order. The plasma energy and colour can be far off if the moments are false.", "The remaining notes are on the crystal's structure and ground state.", "Without a U, r²SCAN can turn an insulating oxide or halide with moments into a metal.", "r²SCAN can give a metal moments that are too large, or that the real one lacks, and can choose the wrong order."], "caution": "Some of these results are doubtful; see the notes after them.", "values": {"unscreened_plasma_energy_of_free_electrons_eV": null, "polarisation_of_plasmon_and_onset": "none, as they are those of the mean ε", "lowest_plasmon_eV": null, "interband_onset_eV": 3.17, "reflectance_percent": {"450 nm": 16, "550 nm": 14, "633 nm": 13, "650 nm": 13}, "permittivity_at_633_nm": {"ε1": 4.7, "ε2": 0.0}, "interband_ε2": {"0.5 eV": 0.0, "0.75 eV": 0.0, "1 eV": 0.0, "1.25 eV": 0.0, "1.5 eV": 0.0, "2 eV": 0.0, "3 eV": 0.32, "5 eV": 0.3}, "colour_CIELAB": {"L*": 44, "a*": 1, "b*": -5, "C*": 5}, "sunlight_absorbed_by_an_opaque_piece_percent": 87, "daylight_through_a_10_nm_film_percent": 95, "width_of_hyperbolic_range_eV": 0.0, "absorption_of_a_small_sphere_in_water_um2_per_um3": {"400 to 700 nm": 0.22, "700 to 1350 nm": 0.03}, "mean_interband_ε2_from_800_to_2500_nm": 0.0}, "structure": {"cell": {"a": 5.182, "c": 5.42}, "sites": [["Al", "1a", 0, 0, 0], ["Ac", "1d", "1/3", "2/3", 0.5], ["I", "1e", "2/3", "1/3", 0], ["O", "6l", 0.3218, 0.0414, 0.7969]], "relaxed_in": "r²SCAN", "starting_structure": "a calculated one from the Alexandria database"}, "ground_state": {"method": "r²SCAN", "program": "dft", "energy_above_hull_meV_per_atom": 76, "magnetic_order": "ferromagnetic", "kind_of_order_is_decided_in_this_method": false}, "notes_on_the_results": {"notes": ["In this method it is a semimetal, whose few free carriers depend on how the Fermi level is smeared. Their plasma energy comes out about 0.5 eV (0.6 across c and 0.5 along c), which is too rough to count as a value, and the plasmon gets none either.", "Up to 8 eV, the mean ε₂ of the transitions between bands has local peaks of 3.9 at 4.0 eV and 0.67 at 5.2 eV. It first reaches 1 at 3.17 eV.", "Between 0.5 and 5 eV, a small sphere of it in water absorbs with its most prominent peak at 4.18 eV, where its cross-section for each volume is 34 μm² per μm³ and ε is 0.80 + 3.4i for the polarisation that absorbs most. The sphere's plasmon needs ε₁ near −3.5 and a small ε₂.", "The remaining notes are on the crystal's structure and ground state.", "The magnetic order is undecided, since a rougher run with opposed spins, which are slight within the atomic spheres, ended near or below parallel spins and wasn't followed up."]}, "run_times": {"this_property": ["r²SCAN single point with independent-particle optics (9 atoms, 900 k-points, 52 empty bands, k·p interpolation between the k-points, spin-polarised): 4.1 min on 16 vCPUs (AMD EPYC)."]}}